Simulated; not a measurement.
{"formula": "YFeCrO5", "space_group": "P2_1/c", "property": "magnetic ground state among collinear orders", "method": {"name": "r²SCAN+U (U = 2.5 eV on Fe and 1 eV on Cr)", "program": "dft", "known_error": "On oxides and halides with a U in our tests, it told rightly whether a magnet has a net moment or is an antiferromagnet in 158 of 184, missed measured ordered moments by 0.3 μB on average, and gave an order to 10 of 11 that really have none. Its competing phases and elements may have used any of our builds. Put on one zero, their energies agreed within 0.13 meV per atom in nine of ten, but about one magnetic run in fifty ended in another state."}, "notes": ["The moments are spins alone, and a site's is that within a sphere whose radius is about 0.4 of its atom's shortest bond.", "A label such as O4 counts that element's sites, in the structure's order.", "In our tests on oxides, the gap in r²SCAN with a U missed measured ones by 0.5 eV on average, and was about as often too wide as too narrow.", "With a U, an order of the d orbitals can distort a crystal far more than it really does."], "caution": "Some of these results are doubtful; see the notes after them.", "values": {"magnetic_order": "ferrimagnetic", "kind_of_order_is_decided_in_this_method": true, "net_moment_μB_per_formula_unit": 3.0, "magnetisation_T": 0.39, "site_moments_μB": {"Fe": 3.82, "Cr": -1.62, "O4": 0.22, "O5": 0.15, "O3": 0.13, "O2": 0.12}, "list_of_orders": [{"order": "the ground state's order (spins opposed in none of the Cr–Cr pairs at 2.87 Å, none at 2.89 Å, none of the Fe–Fe pairs at 2.96 Å and all of the Cr–Fe pairs at 3.43 Å)", "energy_meV_per_magnetic_atom": -36}, {"order": "spins opposed in all of the Cr–Cr pairs at 2.87 Å, none at 2.89 Å, none of the Fe–Fe pairs at 2.96 Å and all of the Cr–Fe pairs at 3.43 Å", "energy_meV_per_magnetic_atom": -31}, {"order": "spins opposed in none of the Cr–Cr pairs at 2.87 Å, none at 2.89 Å, none of the Fe–Fe pairs at 2.96 Å and 2/3 of the Cr–Fe pairs at 3.43 Å", "energy_meV_per_magnetic_atom": -31}, {"order": "parallel spins", "energy_meV_per_magnetic_atom": 0}]}, "structure": {"cell": {"a": 5.745, "b": 7.3, "c": 8.514, "beta": 90.14}, "sites": [["Y", "4e", 0.0028, 0.134, 0.1687], ["Fe", "4e", 0.4955, 0.1101, 0.8543], ["Cr", "4e", 0.2499, 0.5023, 0.9968], ["O", "4e", 0.0096, 0.1615, 0.4427], ["O", "4e", 0.2384, 0.1048, 0.7039], ["O", "4e", 0.2454, 0.6103, 0.8004], ["O", "4e", 0.2665, 0.5013, 0.5024], ["O", "4e", 0.494, 0.648, 0.0724]], "relaxed_in": "r²SCAN+U (U = 2.5 eV on Fe and 1 eV on Cr)", "starting_structure": "a guess, made by putting other elements into another crystal's structure, and relaxing or resizing it with learned potentials"}, "ground_state": {"method": "r²SCAN+U", "program": "dft", "energy_above_hull_meV_per_atom": 10}, "notes_on_the_results": {"notes": ["By their coarse meshes of k-points, the list's energies can be several meV off.", "The crystal's relaxation began in space group Pbam with 32 atoms in the primitive cell, and didn't keep that symmetry.", "Spins are parallel out to 2.96 Å, and opposed in all of the Cr–Fe pairs at 3.42 Å and in all at 3.45 Å.", "This is the lowest state found from 58 collinear starts. The list's distances and energies, per Fe or Cr atom, are from rougher runs with fewer k-points, on the structure relaxed from parallel spins. With the two compared states relaxed and with the full k-points, this state lies 42 meV per Fe or Cr atom below parallel spins. The list leaves out further states, from −28 up.", "The electrons with a U may settle in several states, and this is the lowest that a search found in this cell. The orbitals with a U have less symmetry than the starting structure, and the atoms were free to follow. A run that starts from free atoms' orbitals, with high parallel spins, ends instead in another insulating state. That lies 6 meV per atom above the lowest state that a search of the orbitals finds, with both on a starting guess that a learned potential had relaxed and DFT hadn't."]}}